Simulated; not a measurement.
{"formula": "Bi2NiScO6", "space_group": "Pc", "property": "electric field gradients and quadrupole couplings", "method": {"name": "r²SCAN+U (U = 2.4 eV on Ni)", "program": "our DFT code", "known_error": "In our tests on 74 crystals, none a known magnet or with a U, 83 quadrupole couplings lay typically 10% from the measured ones, but small ones can be far off, and in four salts with nearly degenerate d orbitals Fe's Mössbauer splittings were mostly 1.6 to 3 times too large."}, "notes": ["The gradients are for atoms at rest. Vzz is the tensor's principal value of largest size. A coupling is the size of eQVzz/h, for the isotope's tabulated quadrupole moment Q (Stone, IAEA, INDC(NDS)-0833, 2021, and for Bi arXiv:2503.19488). A site's number counts its element's sites in the structure's order. The gradients are calculated with harder PAW data than usual, which can change the gradients at elements other than Bi by about a tenth.", "Spin–orbit coupling is left out, which can move the gradients at and beside Bi. In our tests it moved some heavy elements' by next to nothing, and Bi's in Bi₂Se₃ by over half.", "The gradient at Ni is less sure than the known error says. In our repeats of gradients over 0.3 × 10²¹ V/m² that passed our other checks, our DFT code's and VASP's sizes differed by over a quarter at 17 of 48 sites of Ni and 12 of 44 of Ir, against 4% of all others.", "The gradients are those of the magnetic state, whose order, uneven filling of the orbitals or slight distortion can give a site a gradient or an asymmetry that the structure's symmetry forbids. Where it makes a site's atoms differ, the largest is given. An NQR line leaves out the hyperfine field of that order, which would split it.", "The remaining notes are on the crystal's structure and ground state.", "In our tests on oxides of divalent Mn or Ni, the gap in r²SCAN with a U was mostly too narrow, by up to 1.8 eV.", "r²SCAN+U can choose the wrong magnetic order, or give one to a crystal that really has none."], "caution": "Some of these results are doubtful; see the notes after them.", "structure": {"cell": {"a": 5.439, "b": 5.808, "c": 9.57, "beta": 124.55}, "sites": [["Bi", "2a", 0, 0.1926, 0], ["Bi", "2a", 0.4558, 0.2934, 0.4772], ["Ni", "2a", 0.7171, 0.255, 0.2279], ["Sc", "2a", 0.2192, 0.2488, 0.7326], ["O", "2a", 0.0838, 0.0745, 0.269], ["O", "2a", 0.3388, 0.4399, 0.1768], ["O", "2a", 0.4477, 0.0374, 0.6558], ["O", "2a", 0.5966, 0.2895, 0.9811], ["O", "2a", 0.8481, 0.1955, 0.4745], ["O", "2a", 0.9465, 0.4209, 0.7888]], "relaxed_in": "r²SCAN+U (U = 2.4 eV on Ni)", "starting_structure": "a calculated one from the Alexandria database"}, "values": {"sites": {"Bi1": {"Vzz_1e21_V_per_m2": -12.0, "asymmetry": 0.42, "Vzz_axis": "at 42° to its shortest bond (to O)", "isotope": "209Bi", "quadrupole_coupling_size_MHz": 123, "highest_NQR_line_MHz": 20.2}, "Bi2": {"Vzz_1e21_V_per_m2": 11.9, "asymmetry": 0.75, "Vzz_axis": "at 81° to its shortest bond (to O)", "isotope": "209Bi", "quadrupole_coupling_size_MHz": 122, "highest_NQR_line_MHz": 19.3}, "Ni": {"Vzz_1e21_V_per_m2": -1.4, "asymmetry": 0.63, "isotope": "61Ni", "quadrupole_coupling_size_MHz": 5.49, "highest_NQR_line_MHz": 2.92}, "Sc": {"Vzz_1e21_V_per_m2": -1.61, "asymmetry": 0.5, "isotope": "45Sc", "quadrupole_coupling_size_MHz": 8.57, "highest_NQR_line_MHz": 1.79}, "O1": {"Vzz_1e21_V_per_m2": -1.75, "asymmetry": 0.96, "isotope": "17O", "quadrupole_coupling_size_MHz": 1.09, "highest_NQR_line_MHz": 0.289}, "O2": {"Vzz_1e21_V_per_m2": 4.86, "asymmetry": 0.28, "isotope": "17O", "quadrupole_coupling_size_MHz": 3.01, "highest_NQR_line_MHz": 0.889}, "O3": {"Vzz_1e21_V_per_m2": -3.03, "asymmetry": 0.96, "isotope": "17O", "quadrupole_coupling_size_MHz": 1.87, "highest_NQR_line_MHz": 0.499}, "O4": {"Vzz_1e21_V_per_m2": 7.19, "asymmetry": 0.41, "isotope": "17O", "quadrupole_coupling_size_MHz": 4.45, "highest_NQR_line_MHz": 1.3}, "O5": {"Vzz_1e21_V_per_m2": 4.66, "asymmetry": 0.55, "isotope": "17O", "quadrupole_coupling_size_MHz": 2.89, "highest_NQR_line_MHz": 0.822}, "O6": {"Vzz_1e21_V_per_m2": 7.88, "asymmetry": 0.12, "isotope": "17O", "quadrupole_coupling_size_MHz": 4.88, "highest_NQR_line_MHz": 1.46}}}, "ground_state": {"method": "r²SCAN+U", "program": "our DFT code", "energy_above_hull_meV_per_atom": 85, "magnetic_order": "antiferromagnetic"}, "notes_on_the_results": {"notes": ["By Löwdin's projections, Bi1's p orbital along the axis of Vzz holds 0.56 electrons, and the two across it 0.56 each on average; Bi2's p orbital along the axis of Vzz holds 0.53 electrons, and the two across it 0.55 each on average. These counts move charge from anions to cations, so they compare only between sites with like neighbours, and to about 0.03 electron. In our tests an imbalance of under 0.2 electron followed the gradient poorly.", "Where the asymmetry is near 1, Vzz's sign and axis say little.", "The remaining notes are on the crystal's structure and ground state.", "The crystal's relaxation began in space group P2_1/c with 20 atoms in the primitive cell, and didn't keep that symmetry.", "Against the structure on which the magnetic orders were first compared, the lowest one's relaxation shifts atoms by up to 0.21 Å.", "The electrons with a U may settle in several states, and this is the lowest that a search found in this cell."]}, "run_times": {"this_property": ["Our DFT code, r²SCAN+U single point with electric field gradients (40 atoms, 240 k-points, spin-polarised, 800 eV cutoff): 9.7 min on 32 vCPUs (AMD EPYC).", "Our DFT code, r²SCAN+U single point (40 atoms, 240 k-points, spin-polarised): 10 min on 32 vCPUs (AMD EPYC).", "Together these used 11 vCPU-hours."]}}